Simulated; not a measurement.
{"formula": "Ca2HfSnO6", "space_group": "P2_1/c", "property": "Bader charges", "method": {"name": "r²SCAN, with Bader's analysis of the density", "program": "our DFT code", "known_error": "In our tests on over 100 crystals, our DFT code's and VASP's mean charges of an element differed by 0.01 e in the median, and by about 0.3 e at most, in perchlorates, where our DFT code's match a calculation with all the electrons."}, "notes": ["A Bader charge is not an oxidation state: in a salt it's usually smaller, and in an alloy it also counts how the atoms share the space.", "Our own script averages the atoms' charges, and gives any maximum of the density on a bond between two like atoms of a non-metal or metalloid to those atoms.", "The values leave out spin–orbit coupling.", "The remaining notes are on the crystal's structure and ground state.", "The gap in r²SCAN is typically 20 to 30% too narrow, by our tests."], "values": {"mean_charges_e": {"Ca": 1.6, "Hf": 2.69, "Sn": 2.57, "O": -1.41}, "mean_basin_volumes_Å3": {"Ca": 11.7, "Hf": 9.8, "Sn": 9.7, "O": 13.8}}, "structure": {"cell": {"a": 5.535, "b": 5.707, "c": 9.663, "beta": 124.79}, "sites": [["Ca", "4e", 0.2644, 0.051, 0.751], ["Hf", "2a", 0, 0, 0], ["Sn", "2d", 0.5, 0, 0.5], ["O", "4e", 0.1489, 0.0371, 0.2511], ["O", "4e", 0.2548, 0.7017, 0.0545], ["O", "4e", 0.3551, 0.2023, 0.053]], "relaxed_in": "r²SCAN", "starting_structure": "a calculated one from the Alexandria database"}, "ground_state": {"method": "r²SCAN", "program": "our DFT code", "energy_above_hull_meV_per_atom": 0, "magnetic_order": "none"}, "run_times": {"this_property": ["Our DFT code, r²SCAN single point with Bader charges (20 atoms, 150 k-points): 13 s on 16 vCPUs (AMD EPYC)."]}}